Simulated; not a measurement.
{"formula": "LiRaYO3", "space_group": "Cmcm", "property": "refractive index and optical absorption", "method": {"name": "r²SCAN by independent particles, moved to HSE06's gap, without excitons, local fields, phonons or spin–orbit coupling", "program": "dft", "known_error": "In our tests on 54 crystals with direct gaps over 1.2 eV, it missed the refractive index measured below the gap by 3% on average, while Abbe numbers were about a quarter too high, and absorption near the edge was often only half the measured."}, "notes": ["Coordinates of k are in the reciprocal axes of the conventional cell.", "The remaining notes are on the crystal's structure and ground state.", "Nearly all the compounds of Ra from which the hull is built are copies of like elements' compounds, so a missing competing phase is likelier than usual.", "The gap in r²SCAN is typically 20 to 30% too narrow, by our tests."], "structure": {"cell": {"a": 3.535, "b": 11.868, "c": 8.719}, "sites": [["Li", "4c", 0, 0.466, 0.25], ["Ra", "4c", 0, 0.7392, 0.25], ["Y", "4a", 0, 0, 0], ["O", "4c", 0, 0.051, 0.25], ["O", "8f", 0, 0.3827, 0.0634]], "relaxed_in": "r²SCAN", "starting_structure": "a guess, made by putting other elements into another crystal's structure, with its cell estimated from like compounds, by learned potentials and a fit to DFT's volumes"}, "values": {"refractive_index_at_long_wavelengths": 1.91, "electronic_permittivity": 3.64, "refractive_index_at_589_nm": 1.94, "refractive_index_at_589_nm_by_polarisation": {"along a": 1.97, "along b": 1.93, "along c": 1.92}, "birefringence_at_long_wavelengths": 0.046, "birefringence_at_589_nm": 0.05, "abbe_number": 41, "onset_of_direct_absorption_at_1_per_μm_eV": 5.0, "onset_above_band_gap_eV": 0.4, "onset_of_direct_absorption_at_10_per_μm_eV": 6.16, "direct_absorption_at_589_nm_per_μm": 0, "efficiency_of_an_ideal_solar_cell_0.5_μm_thick_by_direct_absorption_percent": 0.0}, "ground_state": {"method": "r²SCAN", "program": "dft", "energy_above_hull_meV_per_atom": 0, "magnetic_order": "none"}, "notes_on_the_results": {"notes": ["Every transition is moved up by 0.90 eV, which makes the least direct gap 4.79 eV, as in HSE06. The band gap in HSE06 is 4.60 eV, and without phonons nothing is absorbed between the two.", "The transition across r²SCAN's least direct gap, at the zone-boundary point k = (0, 1, 0), is weak: its Kane energy 2|p|²/m is 0.31 eV, as a mean over polarisations (0.00 along a, 0.00 along b and 0.94 along c). The first transition at that point whose mean Kane energy is 1 eV or more lies 1.68 eV higher.", "Some polarisation reaches 1 per μm at 4.84 eV, and at 5.03 eV all of them do, a spread of 0.19 eV. By axis, it is first reached at 5.00 eV along a, 5.03 eV along b and 4.84 eV along c.", "Up to 12 eV, the mean ε₂, smoothed by 0.1 eV, has peaks of 5.1 at 8.2 eV and 5.2 at 9.2 eV.", "Spin–orbit coupling, which is left out, narrows the band gap by 0.06 eV, but hardly changes the least direct one.", "The onsets share the error of HSE06's gap. In our tests on crystals other than halides to which it gave 4 to 6 eV, HSE06 missed 14 measured band gaps by 0.4 eV on average, nearly always too narrow, and 28 edges of absorption by as much, either way."]}, "run_times": {"this_property": ["HSE06 single point with band energies (12 atoms, 48 k-points, bands at 1 k-point): 18 s on 16 vCPUs (Intel Xeon).", "r²SCAN single point with independent-particle optics, 2 runs (12 atoms, 96 k-points): 27 s (1 k-point for the optics, 42 empty bands) and 3.3 min (59 empty bands, k·p interpolation between the k-points) on 4 vCPUs (Intel Xeon).", "Together these used 20 vCPU-minutes."]}}